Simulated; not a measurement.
{"formula": "Cs3Pb2F7", "space_group": "I4/mmm", "property": "Bader charges", "method": {"name": "r²SCAN, with Bader's analysis of the density", "program": "our DFT code", "known_error": "In our tests on over 100 crystals, our DFT code's and VASP's mean charges of an element differed by 0.01 e in the median, and by about 0.3 e at most, in perchlorates, where our DFT code's match a calculation with all the electrons."}, "notes": ["A Bader charge is not an oxidation state: in a salt it's usually smaller, and in an alloy it also counts how the atoms share the space.", "Our own script averages the atoms' charges, and gives any maximum of the density on a bond between two like atoms of a non-metal or metalloid to those atoms.", "The values leave out spin–orbit coupling.", "The remaining notes are on the crystal's structure and ground state.", "Without spin–orbit coupling, the gap in r²SCAN of a halide of Tl or Pb is typically about 10% too narrow.", "With spin–orbit coupling a gap in r²SCAN is usually too narrow, so it needn't be nearer the real one than the gap without."], "structure": {"cell": {"a": 4.831, "c": 24.507}, "sites": [["Cs", "2a", 0, 0, 0], ["Cs", "4e", 0, 0, 0.186], ["Pb", "4e", 0, 0, 0.4004], ["F", "2b", 0, 0, 0.5], ["F", "4e", 0, 0, 0.3025], ["F", "8g", 0, 0.5, 0.0978]], "relaxed_in": "r²SCAN", "starting_structure": "a calculated one from the Alexandria database"}, "values": {"mean_charges_e": {"Cs": 0.91, "Pb": 1.57, "F": -0.84}, "mean_basin_volumes_Å3": {"Cs": 37.8, "Pb": 20.7, "F": 18.1}}, "ground_state": {"method": "r²SCAN", "program": "our DFT code", "energy_above_hull_meV_per_atom": 11, "magnetic_order": "none"}, "run_times": {"this_property": ["Our DFT code, r²SCAN single point with Bader charges (12 atoms, 128 k-points): 19 s on 4 vCPUs (Intel Xeon)."]}}